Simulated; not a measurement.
{"formula": "RbMnICl6", "space_group": "Cm", "property": "effective masses", "method": {"name": "r²SCAN+U+rVV10 without spin–orbit coupling or phonons, as the bare bands' conductivity masses, averaged over each edge's carriers at 300 K", "program": "The DFT code and BoltzTraP2 26.3.1"}, "notes": ["A carrier's mass is the harmonic mean over directions.", "The distance to the next band is the least at one k-point, among the states within 0.1 eV of the edge.", "A density-of-states mass is that of one band with both spins which would hold as many carriers.", "Spin–orbit coupling on its heavy atoms can change the masses markedly.", "The moments are held in their order, which a real crystal may have lost at 300 K. Another order, even of nearly the same energy, can halve or double a heavy mass.", "These masses can depend strongly on the U, and with the same U two codes differed by a quarter in one of our tests. Real carriers in such a crystal may hop as small polarons, which are left out.", "Coordinates of k are in the reciprocal axes of the conventional cell.", "The remaining notes are on the crystal's structure and ground state.", "In our tests on five chlorides and bromides, the gap in r²SCAN with a U was up to 1.5 eV too narrow.", "With spin–orbit coupling a gap in r²SCAN+U+rVV10 is usually too narrow, so it needn't be nearer the real one than the gap without.", "r²SCAN+U+rVV10 can choose the wrong magnetic order, or give one to a crystal that really has none."], "caution": "Some of these results are doubtful; see the notes after them.", "structure": {"cell": {"a": 10.636, "b": 7.675, "c": 8.126, "beta": 127.4}, "sites": [["Rb", "2a", 0, 0, 0], ["Mn", "2a", 0.4912, 0, 0.5994], ["I", "2a", 0.4913, 0, 0.0981], ["Cl", "2a", 0.3275, 0, 0.7056], ["Cl", "2a", 0.655, 0, 0.4936], ["Cl", "4b", 0.1508, 0.2924, 0.8389], ["Cl", "4b", 0.3368, 0.2091, 0.3655]], "relaxed_in": "r²SCAN+U+rVV10 (U = 1.7 eV on Mn)", "starting_structure": "a calculated one from the Alexandria database"}, "values": {"electron_mass_mₑ": 1.3, "electron_masses_by_direction_mₑ": {"at 7° from c": 0.59, "along b": 3.1, "at 7° from the normal to the bc plane": 4.6}, "electron_density_of_states_mass_mₑ": 1.0, "effective_density_of_conduction_states_at_300_K_per_cm3": 2.7e+19, "conduction_bottom_at": "zone-boundary point k = (1, 0, 0)", "distance_to_the_next_conduction_band_of_its_spin_eV": 0.96, "distance_to_the_conduction_bottom_of_the_other_spin_eV": 1.54, "hole_mass_mₑ": 3.7, "hole_masses_by_direction_mₑ": {"at 13° from the normal to the ab plane": 3.1, "along b": 3.2, "at 13° from a": 5.2}, "hole_density_of_states_mass_mₑ": 6.1, "effective_density_of_valence_states_at_300_K_per_cm3": 3.8e+20, "valence_top_at": "zone-boundary point k = (0, 0, 0.5)", "distance_to_the_next_valence_band_of_its_spin_eV": 0.0, "distance_to_the_valence_top_of_the_other_spin_eV": 0.02}, "ground_state": {"method": "r²SCAN+U+rVV10", "program": "dft", "energy_above_hull_meV_per_atom": 129, "magnetic_order": "ferromagnetic"}, "notes_on_the_results": {"notes": ["HSE06 puts the valence top at zone-boundary point k = (1, 0, 0), so the holes' masses may differ from these.", "The gap of these bands, 0.53 eV, is well under HSE06's, 1.25, but HSE06 can overstate the gaps of such compounds, so either may be the nearer.", "The real crystal may be a metal, without these band edges.", "The remaining notes are on the crystal's structure and ground state.", "The crystal's relaxation moved far from the starting structure.", "The crystal's relaxation began in space group P1 with 9 atoms in the primitive cell, and ended within 0.03 Å of the higher symmetry of space group Cm."], "on_the_method": {"known_error": "We have no test on magnets or on bands as narrow as its holes', whose masses depend strongly on the functional and the U, and whose real carriers often hop as small polarons."}}, "run_times": {"this_property": ["r²SCAN+U+rVV10 single point with band energies, 5 runs (9 atoms, 240 k-points, spin-polarised): from 58 s (bands at 272 k-points) to 86 s (bands at 320 k-points) on 16 vCPUs (Intel Xeon), summing to 5.8 min.", "BoltzTraP2, band interpolation and Boltzmann transport (9 atoms, 8 bands, 648 irreducible k-points): 11 s on 4 vCPUs (AMD EPYC).", "Together these used 93 vCPU-minutes."]}}